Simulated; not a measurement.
{"formula": "SiC", "space_group": "F-43m", "property": "point defect", "of": {"defect": "Sc on Si's site"}, "method": {"name": "r²SCAN supercell at one k-point, searched from several starting structures in PBEsol, corrected for its size, and set against HSE06's band edges, with the energies of the states that are stable or nearly so from a larger supercell of 144 atoms", "program": "VASP 6.6.1, with our DFT code for the band edges and the permittivity, and pydefect 0.10.1 for the correction", "known_error": "Twenty-four acceptors' levels were 0.26 eV from measured ones on average, and mostly too deep, and localised holes were up to 0.8 eV too deep; formation energies were 0.5 eV off for Schottky and Frenkel pairs, nearly all in halides, and a like calculation of neutral oxygen vacancies was 0.8 eV off; those tests had no larger supercell, with which 21 acceptors' error fell from 0.22 to 0.16 eV. This method failed a later check on 3d metals on a host atom's site, though it would have passed without the cases in Ge. It missed 8 of 35 measured levels, and we allowed at most a fifth. With each missed one put at a band edge, it was off by 19% of the gap on average, and a guess of mid-gap by 23%. That leaves out 10 more, which it hadn't been run for. Of the 19 in hosts other than Ge it missed 1, and was off by 10%, against that guess's 24%."}, "notes": ["Charges from +1 to −1 were calculated, in a supercell of 72 atoms whose images lie 9.7 Å apart. There, at one mean-value k-point, away from Γ, VASP relaxed eight defect structures with PBEsol, and then, with r²SCAN, the best at each charge that the defect held. A relaxation stops, often at its first step in the second functional, once it is predicted to gain under 4 meV more in the first or 8 meV in the second, and that gain is counted. One that runs out of steps may have up to 50 meV left. The size correction (after Kumagai and Oba) uses a static permittivity of 9.8.", "Where Sc has a partly filled d or f shell, its levels are less sure, since r²SCAN misplaces such a shell.", "Only the nearest neighbours are listed, so longer bonds may be left out.", "The remaining notes are on the crystal's structure and ground state.", "The gap in r²SCAN is typically 20 to 30% too narrow, by our tests."], "caution": "Some of these results are doubtful; see the notes after them.", "values": {"host_band_gap_eV": 2.23, "stable_charges": [0, -1], "further_charges_may_be_stable": true, "transition_levels": [{"charges": "0/-1", "above_valence_band_eV": 0.69, "below_conduction_band_eV": 1.54, "kind": "hole localised at the defect"}], "formation_energy_with_fermi_level_at_valence_band_top_eV": {"0": 3.79, "-1": 4.48}, "formation_energy_with_fermi_level_in_mid_gap_eV": 3.36, "growth_for_these_energies": {"favours_the_defect": "most", "chemical_potentials_from_elements_at_0_K_eV": {"Sc": -1.21, "Si": -0.53}, "in_equilibrium_with": ["solid Sc₃C₄ from the Materials Project", "solid ScSi from the Materials Project"]}, "unpaired_electrons": {"0": 1, "-1": 0}, "capture_of_a_carrier": {"charge_before": 0, "captures": "electron", "zero_phonon_line_eV": 1.54, "relaxation_energy_eV": 0.38, "mean_phonon_energy_meV": 78, "huang_rhys_factor": 4.9, "classical_barrier_to_nonradiative_capture_eV": 0.89, "emission_peak_if_radiative_eV": 1.16, "emission_width_at_300_K_eV": 0.42}}, "measured": ["Measured on SiC (6H, P63mc): defect level above the valence band 0.55 eV (for Sc, acceptor, thermal ionisation energy, one of two values, Hall or admittance spectroscopy).", "Measured on SiC (phase not stated): defect level above the valence band 0.5 eV (for Sc, acceptor, thermal activation energy at low concentration)."], "structure": {"cell": {"a": 4.356}, "sites": [["Si", "4a", 0, 0, 0], ["C", "4c", 0.25, 0.25, 0.25]], "relaxed_in": "r²SCAN", "starting_structure": "a measured one from the Crystallography Open Database"}, "ground_state": {"method": "r²SCAN", "program": "our DFT code", "energy_above_hull_meV_per_atom": 0, "magnetic_order": "none"}, "notes_on_the_results": {"notes": ["Aligned by the mean electrostatic potential, HSE06's valence-band top lies 0.50 eV below r²SCAN's, and its conduction-band bottom 0.01 eV above r²SCAN's, whose gap is 1.72 eV with the supercell's settings. Unless it is said below, a deep level stays put while those edges move, so its depth changes by that edge's shift.", "With r²SCAN, VASP also relaxed the states that are stable or nearly so in a larger supercell, of 144 atoms whose images lie 12.7 Å apart, and corrected them likewise. That changed their energies by +0.04 eV at 0 with the hole trapped and 0.00 eV at −1. The results include those changes, while the structures, the relaxation that follows a capture and any other state's energy are the first cell's. Counting from the valence-band top, the first cell alone gave (0/−1) at 0.73 eV.", "At the level (0/−1) the hole is localised on and around one C (one with 1 Sc and 3 Si neighbours). Its energy is taken from the orbital that it empties, in the distorted cell with that orbital filled, since r²SCAN would spread it out, and moves with the valence-band top from r²SCAN to HSE06. It isn't known whether the defect can turn positive, since no starting structure put a second hole into the first one's distortion.", "At a charge of −1, it has 4 C at 2.10 Å, where Si had 4 C at 1.89 Å. At a charge of 0 the defect has the localised hole. 37% of its orbital is on one C, with 26% on one Sc nearby. The C's 3 bonds to Si, of 1.84 Å, lengthen by 0.03 Å, and its bond to Sc, of 2.10 Å, lengthens by 0.06 Å.", "At a charge of 0 the defect can capture an electron from the conduction-band bottom, which frees 1.54 eV. The atoms then move, by 1.0 amu^½ Å in mass-weighted distance, and give 0.38 eV to phonons, so the emission peaks at 1.16 eV. Of that relaxation, 0.10 eV is the correction for the cell's size, mostly for the ions' polarisation beyond it. The motion and its forces are only those within the cell. By the forces that set off that motion, the phonons' mean energy is 78 meV, and so the Huang–Rhys factor is 4.9. That makes the band 0.40 eV wide at half its height in the cold, and 0.42 eV at 300 K. The two states' parabolas cross 0.89 eV up, which is the classical barrier to capture without light. Any error in HSE06's gap passes into these energies. Stiff modes rule the phonons' mean energy, so the Huang–Rhys factor is a lower bound. In our tests in GaN, this method's emission peaks were 0.15 to 0.9 eV too low.", "The functionals r²SCAN, HSE06 and DD-RSH-CAM agree that this defect can turn negative (an acceptor level), and that it is stable at a charge of 0 and −1. A level counts here however deep it is, and needn't dope the crystal. Further charges may be stable in each. The one level that can be compared is (0/−1): r²SCAN, HSE06 and DD-RSH-CAM put it 31%, 26% and 32% of the way up their gaps, and differ by 6% of the gap. These results aren't independent: each hybrid starts from r²SCAN's structures and spins and tries no other charge, and r²SCAN takes HSE06's band edges.", "Across a series of dopants on Si's site in this crystal, r²SCAN, HSE06 and DD-RSH-CAM mostly agree on the trend of the levels that all three give as values. Among 16 dopants, 63 pairs of those levels have the same charges and lie at least 5% of the gap apart in some functional, and all three put 58 of these pairs in the same order. That leaves out any level that one of them doesn't settle, on which they may agree less. On whether a dopant can turn positive, negative, both or neither anywhere in the gap, they agree for 14 of the 20 whose stable charges all three give."]}, "run_times": {"this_property": ["Our DFT code, r²SCAN single point (2 atoms, 432 k-points): 3 s on 4 vCPUs (AMD EPYC).", "Our DFT code, HSE06 single point with band energies (2 atoms, 432 k-points, bands at 1 k-point): 4 s on 16 vCPUs (AMD EPYC).", "Our DFT code, r²SCAN single point with band energies (2 atoms, 10×10×10 k-mesh, bands at 4 k-points): 3 s on 4 vCPUs (AMD EPYC).", "Our DFT code, r²SCAN DFPT Γ-point phonons, permittivity and Born charges with their ground state (2 atoms, 432 k-points, further k-points of its own for the field's response): 5 s on 4 vCPUs (AMD EPYC).", "pydefect, finite-size charge corrections, 13 runs: 2 to 3 s each on 4 vCPUs (AMD EPYC), summing to 30 s.", "Its runs, timed or not, include those on the perfect crystal, and any on an element, but not those behind its hull of competing phases."]}}